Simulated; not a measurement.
{"formula": "CsH2ICl8", "space_group": "P-1", "property": "relaxed structure and formation energy", "method": {"name": "r²SCAN+rVV10", "program": "dft"}, "notes": ["The values with spin–orbit coupling rest on a further run, with no atom moved. All the others leave it out.", "The hull is built from a list of measured and predicted phases of these elements, in the same method. Most of those were relaxed by a learned potential and then loosely by DFT, which in a few left the potential's cell as it was.", "A label such as Cl1 counts that element's sites, in the structure's order.", "The formation energy is relative to bcc Cs, H₂ molecules, solid I₂ and Cl₂ molecules.", "Our list of phases has no other structure of this formula, so none was compared.", "The gap of a halide in r²SCAN+rVV10 is typically 25 to 35% too narrow, by our tests.", "With spin–orbit coupling a gap in r²SCAN+rVV10 is usually too narrow, so it needn't be nearer the real one than the gap without."], "caution": "Some of these results are doubtful; see the notes after them.", "structure": {"cell": {"a": 6.399, "b": 6.32, "c": 8.951, "alpha": 91.04, "beta": 61, "gamma": 81.38}, "sites": [["Cs", "1a", 0, 0, 0], ["H", "2i", 0.546, 0.6066, 0.2716], ["I", "1b", 0, 0, 0.5], ["Cl", "2i", 0.0085, 0.3133, 0.6668], ["Cl", "2i", 0.3158, 0.1134, 0.2289], ["Cl", "2i", 0.3221, 0.7775, 0.5438], ["Cl", "2i", 0.3273, 0.4507, 0.8928]], "relaxed_in": "r²SCAN+rVV10", "before_relaxation": {"source": "a calculated one from the Alexandria database", "space_group": "P-1", "cell": {"a": 6.901, "b": 6.908, "c": 9.718, "alpha": 74.04, "beta": 74.94, "gamma": 74.39}, "sites": [["Cs", "1a", 0, 0, 0], ["H", "2i", 0.4517, 0.7264, 0.2589], ["I", "1b", 0, 0, 0.5], ["Cl", "2i", 0.1015, 0.2212, 0.6221], ["Cl", "2i", 0.1191, 0.2208, 0.2556], ["Cl", "2i", 0.3512, 0.7691, 0.4871], ["Cl", "2i", 0.4826, 0.2909, 0.8776]]}}, "values": {"formation_energy_eV_per_atom": -0.795, "energy_above_hull_meV_per_atom": 8, "cohesive_energy_eV_per_atom": 2.24, "band_gap_eV": 2.52, "gap_is_direct": false, "least_direct_gap_eV": 2.55, "density_g_per_cm3": 2.91, "volume_Å3_per_atom": 25.94, "magnetic_order": "none", "formation_energy_with_spin_orbit_eV_per_atom": -0.79, "band_gap_with_spin_orbit_eV": 2.28, "least_direct_gap_with_spin_orbit_eV": 2.31, "dimensions_of_bonding": 3, "is_polar": false, "nearest_neighbours_Å": {"H–Cl": 1.3, "I–Cl": 2.48, "Cs–Cl": 3.59}, "neighbours": {"Cs": "12 Cl at 3.59 to 3.77 Å [CsCl₁₂ cuboctahedron]", "H": "1 Cl at 1.30 Å, facing 1 Cl at 2.28 Å (Cl–H···Cl 168°)", "I": "6 Cl (2 at 2.48, 2 at 2.50 and 2 at 2.51 Å) [ICl₆ octahedron]", "Cl1": "1 I at 2.48 Å and 1 Cs at 3.59 Å", "Cl2": "1 I at 2.50 Å and 2 Cs at 3.63 and 3.77 Å", "Cl3": "1 H at 2.28 Å (bonded to another atom), 1 I at 2.51 Å and 1 Cs at 3.70 Å", "Cl4": "1 H at 1.30 Å and 2 Cs at 3.62 and 3.66 Å (Cs–Cl–Cs 121°)"}, "lowest_mixture_of_other_formulas": [{"formula": "CsICl6", "space_group": "C2/c", "share_of_atoms": 0.667, "formation_energy_eV_per_atom": -0.889, "structure_is_by_analogy": true}, {"formula": "HCl", "space_group": "Cmc2_1", "share_of_atoms": 0.333, "formation_energy_eV_per_atom": -0.632, "structure_is_from": "the Materials Project"}], "energy_above_that_mixture_meV_per_atom": 8}, "notes_on_the_results": {"notes": ["DFT reaches this structure both by itself and after a learned potential has taken the relaxation's first steps. No distortion of lower symmetry was looked for, except any that an order of spins or orbitals brings, so the crystal may be unstable against one.", "The crystal's relaxation moved far from the starting structure.", "The crystal's strongest bonds, judged by their lengths, formed layers before its relaxation, and now form a three-dimensional network. A bond that joins them, Cs–Cl, has shortened from 5.37 to 3.62 Å.", "No moments survive from a start with parallel spins.", "The band gap is indirect, from a point near k = (0.09, −0.18, 0.56) to the zone-boundary point k = (0, 0.5, −0.5). The least direct gap lies at the zone-boundary point k = (0, 0.5, −0.5). Here k is in the reciprocal axes of the conventional cell."], "on_the_method": {"known_error": "On compounds with a large volume per atom in our tests, it missed measured formation enthalpies by 0.06 eV per atom and volumes by 1.7% on average. Its competing phases and elements may have used any of our builds. Put on one zero, their energies agreed within 0.13 meV per atom in nine of ten, but about one magnetic run in fifty ended in another state."}}, "run_times": {"relaxation_and_ground_state": ["The learned potential PET-MAD, first guess at the structure, which DFT may not use (12 atoms): 20 s on 4 vCPUs (AMD EPYC).", "r²SCAN+rVV10 single point, 3 runs (12 atoms): from 11 s (24 k-points, spin-polarised) to 19 s (144 k-points) on 16 vCPUs (Intel Xeon), summing to 48 s.", "r²SCAN+rVV10 single point (12 atoms, 24 k-points): 7 s on 4 vCPUs (AMD EPYC).", "r²SCAN+rVV10 relaxation, 4 runs (12 atoms): from 5 s (40 k-points, 2 steps) to 12 s (18 k-points, 11 steps) on 16 vCPUs, summing to 36 s.", "r²SCAN+rVV10 single point with band energies, 3 runs (12 atoms, 40 k-points): from 4 s (bands at 15 k-points) to 16 s (bands at 145 k-points) on 16 vCPUs, summing to 33 s.", "r²SCAN+rVV10+SOC single point with band energies, 2 runs (12 atoms, 24 k-points): 14 s (bands at 13 k-points) and 22 s (with a search for the band edges over many further k-points) on 16 vCPUs (Intel Xeon).", "Together these used 43 vCPU-minutes."]}}